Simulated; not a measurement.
{"formula": "C16H10S2", "space_group": "P-1", "property": "electric field gradients and quadrupole couplings", "method": {"name": "r²SCAN+rVV10", "program": "dft", "known_error": "In our tests on 74 crystals, 83 quadrupole couplings of various elements lay typically 10% from the measured ones, and within 25% four times in five, though small ones can be far off."}, "notes": ["The gradients are for atoms at rest. Vzz is the tensor's principal value of largest size. A coupling is the size of eQVzz/h, for the isotope's tabulated quadrupole moment Q (Stone, IAEA, INDC(NDS)-0833, 2021). A site's number counts its element's sites in the structure's order.", "Our tests had no ²H. Where water or a CH₃, NH₃ or NH₄ group turns, a measured coupling is an average, and can be far smaller.", "The remaining notes are on the crystal's structure and ground state.", "In a crystal of molecules, the gap in r²SCAN+rVV10 was typically 35 to 45% narrower than by G₀W₀ in our tests."], "caution": "Some of these results are doubtful; see the notes after them.", "structure": {"cell": {"a": 5.83, "b": 8.574, "c": 13.056, "alpha": 95.41, "beta": 99.01, "gamma": 104.2}, "sites": [["C", "2i", 0.0083, 0.4962, 0.316], ["C", "2i", 0.0593, 0.31, 0.4406], ["C", "2i", 0.1564, 0.4399, 0.389], ["C", "2i", 0.1538, 0.9471, 0.3093], ["C", "2i", 0.1902, 0.761, 0.582], ["C", "2i", 0.2023, 0.7381, 0.0731], ["C", "2i", 0.2122, 0.2509, 0.5138], ["C", "2i", 0.2393, 0.5754, 0.7055], ["C", "2i", 0.2454, 0.9135, 0.2363], ["C", "2i", 0.2949, 0.6833, 0.9896], ["C", "2i", 0.3383, 0.7036, 0.654], ["C", "2i", 0.3454, 0.2003, 0.5747], ["C", "2i", 0.3229, 0.1213, 0.9415], ["C", "2i", 0.345, 0.8638, 0.1505], ["C", "2i", 0.4161, 0.0656, 0.8584], ["C", "2i", 0.4665, 0.2482, 0.0175], ["H", "2i", 0.017, 0.684, 0.079], ["H", "2i", 0.0853, 0.5964, 0.2763], ["H", "2i", 0.0732, 0.9764, 0.3738], ["H", "2i", 0.1374, 0.0661, 0.9467], ["H", "2i", 0.1818, 0.587, 0.9301], ["H", "2i", 0.2676, 0.86, 0.5414], ["H", "2i", 0.3485, 0.4963, 0.406], ["H", "2i", 0.3036, 0.9675, 0.7997], ["H", "2i", 0.4676, 0.1586, 0.6282], ["H", "2i", 0.5304, 0.7597, 0.6709], ["S", "2i", 0.3288, 0.3123, 0.12], ["S", "2i", 0.4223, 0.4906, 0.7945]], "relaxed_in": "r²SCAN+rVV10", "starting_structure": "a measured one from the Crystallography Open Database"}, "values": {"sites": {"C1": {"Vzz_1e21_V_per_m2": 2.79, "asymmetry": 0.16}, "C2": {"Vzz_1e21_V_per_m2": -1.93, "asymmetry": 0.9}, "C3": {"Vzz_1e21_V_per_m2": 3.01, "asymmetry": 0.16}, "C4": {"Vzz_1e21_V_per_m2": -2.47, "asymmetry": 0.1}, "C5": {"Vzz_1e21_V_per_m2": 2.85, "asymmetry": 0.18}, "C6": {"Vzz_1e21_V_per_m2": 2.91, "asymmetry": 0.15}, "C7": {"Vzz_1e21_V_per_m2": -2.57, "asymmetry": 0.05}, "C8": {"Vzz_1e21_V_per_m2": -2.66, "asymmetry": 0.28}, "C9": {"Vzz_1e21_V_per_m2": -2.51, "asymmetry": 0.11}, "C10": {"Vzz_1e21_V_per_m2": 2.55, "asymmetry": 0.22}, "C11": {"Vzz_1e21_V_per_m2": 2.89, "asymmetry": 0.19}, "C12": {"Vzz_1e21_V_per_m2": -2.48, "asymmetry": 0.06}, "C13": {"Vzz_1e21_V_per_m2": 2.32, "asymmetry": 0.21}, "C14": {"Vzz_1e21_V_per_m2": -1.8, "asymmetry": 0.81}, "C15": {"Vzz_1e21_V_per_m2": 2.92, "asymmetry": 0.14}, "C16": {"Vzz_1e21_V_per_m2": -2.66, "asymmetry": 0.39}, "H1": {"Vzz_1e21_V_per_m2": 2.84, "asymmetry": 0.05, "isotope": "2H", "quadrupole_coupling_size_MHz": 0.196, "highest_NQR_line_MHz": 0.15}, "H2": {"Vzz_1e21_V_per_m2": 2.84, "asymmetry": 0.07, "isotope": "2H", "quadrupole_coupling_size_MHz": 0.196, "highest_NQR_line_MHz": 0.151}, "H3": {"Vzz_1e21_V_per_m2": 3.2, "asymmetry": 0.01, "isotope": "2H", "quadrupole_coupling_size_MHz": 0.221, "highest_NQR_line_MHz": 0.166}, "H4": {"Vzz_1e21_V_per_m2": 2.88, "asymmetry": 0.07, "isotope": "2H", "quadrupole_coupling_size_MHz": 0.199, "highest_NQR_line_MHz": 0.153}, "H5": {"Vzz_1e21_V_per_m2": 2.88, "asymmetry": 0.07, "isotope": "2H", "quadrupole_coupling_size_MHz": 0.199, "highest_NQR_line_MHz": 0.153}, "H6": {"Vzz_1e21_V_per_m2": 2.87, "asymmetry": 0.06, "isotope": "2H", "quadrupole_coupling_size_MHz": 0.198, "highest_NQR_line_MHz": 0.152}, "H7": {"Vzz_1e21_V_per_m2": 2.83, "asymmetry": 0.06, "isotope": "2H", "quadrupole_coupling_size_MHz": 0.196, "highest_NQR_line_MHz": 0.15}, "H8": {"Vzz_1e21_V_per_m2": 2.85, "asymmetry": 0.06, "isotope": "2H", "quadrupole_coupling_size_MHz": 0.197, "highest_NQR_line_MHz": 0.151}, "H9": {"Vzz_1e21_V_per_m2": 3.09, "asymmetry": 0.01, "isotope": "2H", "quadrupole_coupling_size_MHz": 0.214, "highest_NQR_line_MHz": 0.161}, "H10": {"Vzz_1e21_V_per_m2": 2.84, "asymmetry": 0.06, "isotope": "2H", "quadrupole_coupling_size_MHz": 0.196, "highest_NQR_line_MHz": 0.15}, "S1": {"Vzz_1e21_V_per_m2": -25.1, "asymmetry": 0.79, "Vzz_axis": "at 90° to its shortest bond (to C)", "isotope": "33S", "quadrupole_coupling_size_MHz": 42.2, "highest_NQR_line_MHz": 23.2}, "S2": {"Vzz_1e21_V_per_m2": -26.9, "asymmetry": 0.72, "Vzz_axis": "at 90° to its shortest bond (to C)", "isotope": "33S", "quadrupole_coupling_size_MHz": 45.2, "highest_NQR_line_MHz": 24.4}}}, "ground_state": {"method": "r²SCAN+rVV10", "program": "dft", "energy_above_hull_meV_per_atom": 314, "magnetic_order": "none"}, "notes_on_the_results": {"notes": ["By Löwdin's projections, S1's p orbital along the axis of Vzz holds 1.82 electrons, and the two across it 1.14 each on average; S2's p orbital along the axis of Vzz holds 1.84 electrons, and the two across it 1.13 each on average. These counts move charge from anions to cations, so they compare only between sites with like neighbours, and to about 0.03 electron. In our tests such counts followed large changes of a gradient, but not always those of about 10%.", "Where the asymmetry is near 1, Vzz's sign and axis say little.", "The remaining notes are on the crystal's structure and ground state.", "Its volume ends 7% smaller than in the measured structure from which it began. The calculation leaves out thermal and zero-point expansion."]}, "run_times": {"this_property": ["r²SCAN+rVV10 single point with electric field gradients (56 atoms, 80 k-points): 23 s on 16 vCPUs (AMD EPYC).", "r²SCAN+rVV10 single point (56 atoms, 80 k-points): 43 s on 16 vCPUs (AMD EPYC).", "Together these used 18 vCPU-minutes."]}}